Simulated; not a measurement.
{"formula": "La6CoIr2Au", "space_group": "R3", "property": "electric field gradients and quadrupole couplings", "method": {"name": "r²SCAN", "program": "dft", "known_error": "These runs use's own PAW data, which differ from the ground state's."}, "notes": ["The gradients are for atoms at rest. Vzz is the tensor's principal value of largest size. A coupling is the size of eQVzz/h, for the isotope's tabulated quadrupole moment Q (Stone, IAEA, INDC(NDS)-0833, 2021). A site's number counts its element's sites in the structure's order.", "Spin–orbit coupling is left out, which can move the gradients at and beside Ir and Au. In our tests it moved some heavy elements' by next to nothing, and Bi's in Bi₂Se₃ by over half.", "The remaining notes are on the crystal's structure and ground state.", "r²SCAN puts the magnetic metals Cr, Fe and Co too low in energy beside many of their compounds, so one that has been made can seem unstable, most of all where that element is among its competing phases."], "caution": "Some of these results are doubtful; see the notes after them.", "structure": {"cell": {"a": 7.243, "c": 20.098}, "sites": [["La", "9b", 0.0037, 0.3483, 0], ["La", "9b", 0.0304, 0.6893, 0.1595], ["Co", "3a", 0, 0, 0.4141], ["Ir", "3a", 0, 0, 0.0745], ["Ir", "3a", 0, 0, 0.5837], ["Au", "3a", 0, 0, 0.9103]], "relaxed_in": "r²SCAN", "starting_structure": "a calculated one from the Alexandria database"}, "values": {"sites": {"La1": {"Vzz_1e21_V_per_m2": 7.41, "asymmetry": 0.44, "isotope": "139La", "quadrupole_coupling_size_MHz": 36.9, "highest_NQR_line_MHz": 7.75}, "La2": {"Vzz_1e21_V_per_m2": -8.6, "asymmetry": 0.88, "isotope": "139La", "quadrupole_coupling_size_MHz": 42.8, "highest_NQR_line_MHz": 8.42}, "Co": {"Vzz_1e21_V_per_m2": -0.58, "asymmetry": 0.0, "isotope": "59Co", "quadrupole_coupling_size_MHz": 5.92, "highest_NQR_line_MHz": 1.27}, "Ir1": {"Vzz_1e21_V_per_m2": -9.48, "asymmetry": 0.0, "isotope": "191Ir", "quadrupole_coupling_size_MHz": 187, "highest_NQR_line_MHz": 93.5}, "Ir2": {"Vzz_1e21_V_per_m2": -2.88, "asymmetry": 0.0, "isotope": "191Ir", "quadrupole_coupling_size_MHz": 56.8, "highest_NQR_line_MHz": 28.4}, "Au": {"Vzz_1e21_V_per_m2": -9.96, "asymmetry": 0.0, "Vzz_axis": "along c (towards a neighbouring Ir)", "isotope": "197Au", "quadrupole_coupling_size_MHz": 132, "highest_NQR_line_MHz": 65.8}}}, "ground_state": {"method": "r²SCAN", "program": "dft", "energy_above_hull_meV_per_atom": 110, "magnetic_order": "none"}, "notes_on_the_results": {"notes": ["By Löwdin's projections in the DFT code, Au's d orbitals hold 9.59 electrons, and dxy + dx²−y² − (dxz + dyz)/2 − dz² is 0.00, with z along the axis of Vzz. These counts move charge from anions to cations, so they compare only between sites with like neighbours, and to about 0.03 electron. A positive imbalance makes Vzz more positive, but uneven p orbitals, which aren't counted, often outweigh it.", "The gradient at Au is less sure than the known error says. Those of linear gold(I) were 11 to 38% too small, and those of square-planar gold(III) up to 1.9 mm/s off, most of all where the measured one is near zero.", "The gradient at Ir1 and Ir2 is less sure than the known error says.", "At La1, La2, Co, Ir1 and Ir2, a coarser mesh of k-points may change the gradient by up to a quarter, or by 0.04 × 10²¹ V/m² where it is small.", "Where the asymmetry is near 1, Vzz's sign and axis say little."]}, "run_times": {"this_property": ["r²SCAN single point with electric field gradients (10 atoms, 1,600 k-points): 3.2 min on 16 vCPUs (Intel Xeon).", "r²SCAN single point with electric field gradients on a coarser k-mesh as a check (10 atoms, 9×9×9 k-mesh): 5.9 min on 4 vCPUs (Intel Xeon).", "r²SCAN single point (10 atoms, 7×7×7 k-mesh): 41 s on 16 vCPUs (AMD EPYC).", "Together these used 85 vCPU-minutes."]}}